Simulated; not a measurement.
{"formula": "LaCoPdP2", "space_group": "P4/nmm", "property": "relaxed structure and formation energy", "method": {"name": "r²SCAN", "program": "dft", "known_error": "On compounds other than oxides and halides in our tests, it missed measured formation enthalpies by 0.06 eV per atom and volumes by 1.6% on average. Its competing phases and elements may have used any of our builds. Put on one zero, their energies agreed within 0.13 meV per atom in nine of ten, but about one magnetic run in fifty ended in another state."}, "notes": ["A learned potential took the relaxation's first steps, and DFT finished it. No distortion of lower symmetry was looked for, except any that an order of spins or orbitals brings, so the crystal may be unstable against one.", "The hull is built from a list of measured and predicted phases of these elements, in the same method. Most of those were relaxed by a learned potential and then loosely by DFT, which in a few left the potential's cell as it was.", "In our tests the cohesive energies of 22 transition metals missed by 0.4 eV per atom on average, and a compound carries its elements' errors in proportion.", "The states at the Fermi level are averaged over about 0.1 eV.", "A label such as P1 counts that element's sites, in the structure's order.", "Our list of phases has no other structure of this formula, so none was compared.", "r²SCAN puts the magnetic metals Cr, Fe and Co too low in energy beside many of their compounds, so one that has been made can seem unstable, most of all where that element is among its competing phases. In our tests, the formation energies of CoSb, Co₂P, Zr₂Co, HfCo₂, FeGe, FeSi and Cr₃Si lay about 0.1 to 0.2 eV per atom above measured ones, but those of Pt's alloys with Cr or Fe (CrPt₃, FePt, FePt₃ and Fe₃Pt) lay about as far below."], "values": {"formation_energy_eV_per_atom": -1.071, "energy_above_hull_meV_per_atom": 0, "cohesive_energy_eV_per_atom": 4.98, "band_gap_eV": 0.0, "states_at_fermi_level_per_eV_per_atom": 0.38, "unenhanced_sommerfeld_coefficient_mJ_per_K2_per_mol_of_atoms": 0.89, "density_g_per_cm3": 7.48, "volume_Å3_per_atom": 16.26, "magnetic_order": "none", "dimensions_of_bonding": 3, "is_polar": false, "nearest_neighbours_Å": {"Co–P": 2.28, "Pd–P": 2.54, "La–P": 3.06}, "neighbours": {"La": "8 P (4 at 3.06 and 4 at 3.10 Å), 5 Co (1 at 3.20 and 4 at 3.21 Å) and 4 Pd at 3.22 Å [1 more P at 3.92 Å]", "Co": "5 P (1 at 2.28 and 4 at 2.29 Å) and 5 La (1 at 3.20 and 4 at 3.21 Å) [CoP₅ square pyramid]", "Pd": "4 P at 2.54 Å, 4 Pd at 2.94 Å and 4 La at 3.22 Å [PdP₄ tetrahedron]", "P1": "4 Co at 2.29 Å and 4 La at 3.06 Å", "P2": "1 Co at 2.28 Å, 4 Pd at 2.54 Å and 4 La at 3.10 Å"}, "shortest_distances_of_other_pairs_Å": {"Co–Co": 3.51}, "lowest_mixture_of_other_formulas": [{"formula": "La2Pd4P3", "space_group": "I-4m2", "share_of_atoms": 0.45, "formation_energy_eV_per_atom": -1.188, "structure_is_by_analogy": true}, {"formula": "LaCo2P2", "space_group": "I4/mmm", "share_of_atoms": 0.25, "formation_energy_eV_per_atom": -1.01, "structure_is_from": "the Materials Project"}, {"formula": "CoP", "space_group": "Pnma", "share_of_atoms": 0.2, "formation_energy_eV_per_atom": -0.505, "structure_is_from": "the Materials Project"}, {"formula": "LaP", "space_group": "Fm-3m", "share_of_atoms": 0.1, "formation_energy_eV_per_atom": -1.823, "structure_is_from": "the Materials Project"}], "energy_above_that_mixture_meV_per_atom": 0}, "structure": {"origin_choice": 2, "cell": {"a": 4.159, "c": 9.4}, "sites": [["La", "2c", 0.25, 0.25, 0.2615], ["Co", "2c", 0.25, 0.25, 0.6016], ["Pd", "2a", 0.75, 0.25, 0], ["P", "2b", 0.75, 0.25, 0.5], ["P", "2c", 0.25, 0.25, 0.8444]], "relaxed_in": "r²SCAN", "before_relaxation": {"source": "a guess, made by putting other elements into another crystal's structure, and relaxing or resizing it with learned potentials", "space_group": "P4/nmm", "origin_choice": 2, "cell": {"a": 4.151, "c": 9.471}, "sites": [["La", "2c", 0.25, 0.25, 0.2596], ["Co", "2c", 0.25, 0.25, 0.6026], ["Pd", "2a", 0.75, 0.25, 0], ["P", "2b", 0.75, 0.25, 0.5], ["P", "2c", 0.25, 0.25, 0.8455]]}}, "notes_on_the_results": {"notes": ["Through its 8 P, La shares faces with 4 La and 5 Co, edges with 4 La and 4 Pd, and corners with 4 La, 4 Co and 8 Pd. Through its 5 P, Co shares faces with 5 La, edges with 4 Co, and corners with 4 La, 4 Co (Co–P–Co 131°) and 4 Pd. Through its 4 P, Pd shares edges with 4 La and 4 Pd, and corners with 8 La, 4 Co and 4 Pd (Pd–P–Pd 110°).", "The formation energy is relative to double hcp La, ferromagnetic fcc Co (lower in r²SCAN than its usual form), fcc Pd (ferromagnetic in r²SCAN, unlike the real metal; the moments lower that metal by about 10 meV per Pd atom) and black P (measured enthalpies usually start from red P or else from white P, which lies higher).", "The relaxed crystal is itself among the listed phases, one built by analogy with a form of LaNiPdP₂.", "No lower state came from starting with parallel or opposed spins."]}, "run_times": {"relaxation_and_ground_state": ["The learned potential PET-OMat, first guess at the structure, which DFT may not use (10 atoms): 14 s on 4 vCPUs (AMD EPYC).", "r²SCAN single point, 10 runs: from 14 s (10 atoms, 64 k-points, spin-polarised) to 85 s (20 atoms, 98 k-points, spin-polarised, light settings) on 4 vCPUs (Intel Xeon), summing to 6.0 min.", "r²SCAN single point, 2 runs (20 atoms, 108 k-points, spin-polarised, light settings): 25 to 50 s each on 16 vCPUs (Intel Xeon).", "r²SCAN relaxation (10 atoms, 256 k-points, 5 steps): 10 s on 16 vCPUs (Intel Xeon).", "r²SCAN single point with band energies (10 atoms, 294 k-points, bands at 144 k-points): 12 s on 16 vCPUs (Intel Xeon).", "Together these used 51 vCPU-minutes."]}}